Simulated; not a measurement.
{"formula": "HfC", "space_group": "Fm-3m", "property": "the elastic constants, and the bulk, shear and Young's moduli, in a hybrid", "method": {"name": "small strains in a hybrid, starting from the crystal as relaxed in B3LYP", "program": "dft", "run_in": "B3LYP", "as_run": ["The DFT code strained the relaxed crystal in B3LYP. Its stresses are corrected for a coarse k-mesh by runs of r²SCAN. r²SCAN has next to no gap there, so that correction is rough. With unscreened exchange a metal's shear constants may be further off."], "in_general": "The crystal is strained slightly along each independent direction, in the hybrid that relaxed it and its own magnetic order. Each cell's atoms are relaxed on a coarse k-mesh, and r²SCAN's change of stress on a fine one corrects for that, except in a magnetic or correlated insulator, or where a strain nearly closes r²SCAN's gap. The moduli are Hill's means at 0 K. The DFT code relaxes the crystal and each strained cell's atoms, and gives the stresses. Our own scripts combine them and fit the constants."}, "caution": "Some of these results are doubtful; see the notes after them.", "structure": {"cell": {"a": 4.679}, "sites": [["Hf", "4a", 0, 0, 0], ["C", "4b", 0.5, 0.5, 0.5]], "relaxed_in": "B3LYP", "starting_structure": "a calculated one from the Materials Project"}, "values": {"bulk_modulus_in_GPa": 235, "shear_modulus_in_GPa": 191, "Young's_modulus_in_GPa": 451}, "notes_on_the_results": {"notes": ["The DFT code strained the relaxed crystal in B3LYP. Its stresses are corrected for a coarse k-mesh by runs of r²SCAN. r²SCAN has next to no gap there, so that correction is rough. With unscreened exchange a metal's shear constants may be further off.", "Elastic constants in GPa (atoms relaxed under strains of about 2%): C₁₁ = 489, C₁₂ = 109, C₄₄ = 192.", "A polycrystal, by Hill's mean: bulk modulus 235 GPa, shear modulus 191 GPa, Young's modulus 451 GPa, Poisson's ratio 0.18.", "With 2,744 k-points on the coarse mesh in place of 1,728, the bulk and shear moduli are 236 and 191 GPa, and single strains' stiffnesses move by up to 1%.", "Held at the hybrid's lattice and not its own, and with its atoms relaxed, r²SCAN gives a bulk modulus of 223 GPa and a shear modulus of 184 GPa."], "on_the_method": {"caveats": ["With 2,744 k-points on the coarse mesh in place of 1,728, the bulk and shear moduli are 236 and 191 GPa, and single strains' stiffnesses move by up to 1%."]}}, "run_times": {"this_calculation": ["r²SCAN relaxation in a fixed cell for the elastic constants (2 atoms, 25×25×25 k-mesh, 1 step): 6 s on 4 vCPUs (AMD EPYC).", "r²SCAN relaxation in a fixed cell for the elastic constants, 2 runs (2 atoms, 25×25×25 k-mesh, 1 step): 9 to 22 s each on 16 vCPUs (AMD EPYC).", "B3LYP relaxation in a fixed cell for the elastic constants, 2 runs (2 atoms, 12×12×12 k-mesh, 1 step): 52 to 60 s each on 16 vCPUs (AMD EPYC).", "r²SCAN single point for the elastic constants, 6 runs (2 atoms): from 2 s (12×12×12 k-mesh) to 15 s (25×25×25 k-mesh) on 4 vCPUs, summing to 47 s.", "B3LYP single point for the elastic constants, 2 runs (2 atoms, 14×14×14 k-mesh): 3.1 to 4.7 min each on 16 vCPUs (Intel Xeon).", "Together these used 2.8 vCPU-hours."]}}